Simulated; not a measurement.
{"formula": "Ag2NiMnO4", "space_group": "P2/m", "property": "magnetic ordering temperature, exchange couplings and magnons", "method": {"name": "r²SCAN+U (U = 2.4 eV on Ni and 1.7 eV on Mn) fit to collinear orders' energies, with a classical Monte Carlo", "program": "The DFT code and UppASD 6.0.2", "known_error": "On oxides and fluorides with a U it was mostly too low, and came within a quarter of the measured ordering temperature for 7 of 9 in our first test but only 1 of 11 in a second, where it gave 0.1 to 2 times the measured one, and it was far too high for a ferromagnetic iodide."}, "notes": ["The couplings are from the energies of collinear orders, with the relaxed crystal held. 30 runs were made, in cells of up to 32 atoms. The k-meshes have 48 to 200 points.", "The magnons are from linear spin-wave theory without anisotropy.", "The Curie–Weiss temperature is much rougher than an ordering temperature, and can have the wrong sign where couplings compete.", "A coupling's neighbours are the number of such pairs that an atom of its first site has, on average.", "With a U the couplings and magnons may still be too strong. Classical spins order too low, which can hide that in the temperature.", "The remaining notes are on the crystal's structure and ground state.", "In our tests on oxides, the gap in r²SCAN with a U missed measured ones by 0.5 eV on average, and was about as often too wide as too narrow.", "r²SCAN+U can choose the wrong magnetic order, or give one to a crystal that really has none."], "caution": "The crystal's structure or ground state is in some doubt; see the notes after the results.", "values": {"neel_temperature_K": 79, "mean_field_temperature_K": 139, "curie_weiss_temperature_K": -39, "model_keeps_the_order": true, "magnon_bandwidth_meV": 46, "fastest_magnon_speed_km_per_s": 5.0, "mean_spins_with_what_they_induce_μB": {"Ni": 2.0, "Mn": 3.0}, "chief_couplings": [{"pair": "Ni–Ni", "distance_Å": 2.95, "neighbours": 2, "spins": "parallel", "J_meV": 2.0}, {"pair": "Ni–Ni", "distance_Å": 5.19, "neighbours": 2, "spins": "parallel", "J_meV": 0.16}, {"pair": "Ni–Ni", "distance_Å": 5.9, "neighbours": 2, "spins": "parallel", "J_meV": -1.5}, {"pair": "Ni–Ni", "distance_Å": 5.97, "neighbours": 4, "spins": "parallel", "J_meV": -1.0}, {"pair": "Ni–Ni", "distance_Å": 6.42, "neighbours": 2, "spins": "opposed", "J_meV": -0.5}, {"pair": "Ni–Ni", "distance_Å": 7.02, "neighbours": 2, "spins": "opposed", "J_meV": 0.28}, {"pair": "Ni–Ni", "distance_Å": 7.07, "neighbours": 4, "spins": "opposed", "J_meV": -0.21}, {"pair": "Mn–Mn", "distance_Å": 2.95, "neighbours": 2, "spins": "parallel", "J_meV": 11.1}, {"pair": "Mn–Mn", "distance_Å": 5.19, "neighbours": 2, "spins": "parallel", "J_meV": -0.26}, {"pair": "Mn–Mn", "distance_Å": 5.9, "neighbours": 2, "spins": "parallel", "J_meV": -0.6}, {"pair": "Mn–Mn", "distance_Å": 5.97, "neighbours": 4, "spins": "parallel", "J_meV": -0.37}, {"pair": "Mn–Mn", "distance_Å": 6.42, "neighbours": 2, "spins": "opposed", "J_meV": -0.21}, {"pair": "Mn–Mn", "distance_Å": 7.02, "neighbours": 2, "spins": "opposed", "J_meV": -0.6}, {"pair": "Ni–Mn", "distance_Å": 2.98, "neighbours": 4, "spins": "opposed", "J_meV": -5.4}, {"pair": "Ni–Mn", "distance_Å": 5.13, "neighbours": 4, "spins": "opposed", "J_meV": -0.4}, {"pair": "Ni–Mn", "distance_Å": 6.38, "neighbours": 4, "spins": "parallel", "J_meV": 0.17}]}, "structure": {"cell": {"a": 5.189, "b": 2.948, "c": 6.424, "beta": 106.51}, "sites": [["Ag", "1a", 0, 0, 0], ["Ag", "1e", 0.5, 0.5, 0], ["Ni", "1f", 0, 0.5, 0.5], ["Mn", "1g", 0.5, 0, 0.5], ["O", "2m", 0.1325, 0, 0.3378], ["O", "2n", 0.4094, 0.5, 0.6615]], "relaxed_in": "r²SCAN+U (U = 2.4 eV on Ni and 1.7 eV on Mn)", "starting_structure": "a calculated one, made by putting other elements into a structure from the Materials Project or the Crystallography Open Database and relaxing it with the learned potential PET-OMat"}, "ground_state": {"method": "r²SCAN+U", "program": "dft", "energy_above_hull_meV_per_atom": 0, "magnetic_order": "antiferromagnetic"}, "notes_on_the_results": {"notes": ["They are fitted to E = −Σ J e·e over pairs of unit vectors, so a positive J favours parallel spins. There are 16 couplings, out to 7.1 Å, which take in those of longer bonds. The fit misses the energies by 0.05 meV per spin, where those energies span 26 meV per spin.", "All of one atom's couplings add up to: Ni +22.5, Mn +44.6 meV. In such a sum each counts as positive where it favours this order. In the model, parallel spins lie 25 meV per spin above this order, with the structure held.", "In the model this order is stable against every small turn, so no spiral, canting or other order lies lower.", "With the same couplings, quantum spins that all had one S would have mean-field and Curie–Weiss temperatures (S + 1)/S times as large as these classical ones. But the model's moments differ in size, and if the real spins do too, no such factor holds.", "The remaining notes are on the crystal's structure and ground state.", "In rougher runs, whose k-points may differ, another magnetic order has nearly the lowest one's energy, and a gap in r²SCAN+U that is about 0.4 eV narrower."]}, "run_times": {"this_property": ["r²SCAN+U single point, 28 runs (spin-polarised): from 9 s (16 atoms, 100 k-points) to 35 s (32 atoms, 60 k-points) on 16 vCPUs (AMD EPYC), summing to 9.1 min.", "r²SCAN+U single point, 2 runs (8 atoms, 200 k-points, spin-polarised): 16 to 35 s each on 4 vCPUs (AMD EPYC).", "UppASD, classical Heisenberg Monte Carlo temperature scan with the model's ground state and spin waves (4 spins and 56 couplings per cell, supercells of some thousands of spins): 29 s on 16 vCPUs (AMD EPYC).", "Together these used 2.6 vCPU-hours."]}}